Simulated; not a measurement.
{"material": "Al₀.₈₇₅Ga₀.₁₂₅N/GaN on GaN(0001)", "family": "junctions of wurtzite nitrides and oxides", "design": {"substrate": "GaN", "face": "0001", "first": "Al0.875Ga0.125N", "second": "GaN"}, "junction": "Al₀.₈₇₅Ga₀.₁₂₅N/GaN on GaN(0001)", "substrate": "GaN", "face": "0001", "method": "VASP. Each layer is strained to the substrate's lattice and relaxed in r²SCAN+rVV10. Its band edges are HSE06's, plus the shift that spin–orbit coupling gives the valence edge in r²SCAN. A superlattice of the two, relaxed in r²SCAN, lines them up. An alloy's conduction edge is the centre of its lowest unfolded valley.", "check_against_measurements": {"summary": "Against ten measured wurtzite junctions, all with GaN or ZnO as one side, changes in the barrier for holes were worse than predicting none. That comes from ScAlN on GaN, which missed a second-hand value (Jin et al., 2020, as quoted by Lonergan et al., 2026) by 0.79 eV. Our DFT code gives the same barrier within 0.01, and the cause is unchecked. Scandium was left out of these rules after that was seen. The other nine missed by 0.07 on average, where their measured barriers average only 0.11 and none is over 0.25, so they miss the bar too. Of four barriers for electrons, two came out at about half the measured value, and one at over twice it. Larger barriers are unchecked, and the gaps weren't scored.", "properties": {"barrier for electrons": {"bar": "missed, with only four measured junctions against the six needed, which were 0.18 eV off on barriers that average 0.33", "least_change_taken_as_resolved": "0.35 eV"}, "barrier for holes": {"bar": "missed, with an error in a change of 0.25 eV, or 0.09 without one junction with scandium, where predicting no change has 0.17 and the bar is half of that", "least_change_taken_as_resolved": "0.35 eV"}}, "failed": {"barrier for holes, counting one junction with scandium, which was then left out of the family": "an error in a change of 0.25 eV, against a bar of 0.09 and 0.17 for predicting no change"}}, "limits": "The atoms are at rest and the interfaces abrupt. Each layer is taken as coherent and uniform, whether or not it could be grown so. This method's gaps are mostly too small, by up to about 0.3 eV in cubic III–V compounds, 0.5 in cubic II–VI ones and 0.9 in ZnO, so it can close a narrow gap that is really open. On this polar face the layers' polarisation gives them fields. The barriers are the steps at the interfaces, without those. An alloy's small cell can split its top valence bands without any strain, which lifts its valence edge. The small cell also mixes the valleys, so the conduction edge can lie 0.3 eV above the cell's lowest level, and is then uncertain by about 0.1. The line-up is the mean over two cuts of the alloy's cell, of which the first is shown.", "definition": "A barrier is the step in energy that a carrier meets in passing from the first layer into the second, as the mean of the superlattice's two interfaces. For electrons it is the second layer's conduction edge less the first's, and for holes the first layer's valence edge less the second's.", "barriers_eV": {"HSE06": {"electrons": -1.102, "holes": -0.473}, "HSE06 with spin–orbit coupling": {"electrons": -1.102, "holes": -0.474}}, "alignment_as_calculated": "of type I, with both carriers in the second layer", "fields_along_0001_in_the_superlattices_layers_MV_per_cm": [5.1, -4.7], "first_layer": {"material": "Al0.875Ga0.125N", "cell": "one special quasirandom structure of 32 atoms", "unstrained_a_by_Vegards_law_A": 3.112, "mean_strain_in_plane_percent": 2.25, "strain_along_growth_axis_percent": -1.19, "mean_tensile_stress_in_plane_GPa": 10.2, "mean_bond_lengths_A": {"Al–N": 1.911, "Ga–N": 1.963}, "band_gap_eV": {"HSE06": 4.8, "HSE06 with spin–orbit coupling": 4.799}, "HSE06_valleys_above_conduction_edge_eV": {"Γ": [0.0], "U": [1.2, 1.2, 1.2], "K": [1.54], "M": [1.73, 1.72, 1.73]}, "r2SCAN_splitting_of_top_two_valence_bands_by_strain_and_the_cells_low_symmetry_eV": 0.385, "structure_before_relaxing": {"cell_A": [[6.364, 0.0, 0.0], [-3.182, 5.511, 0.0], [0.0, 0.0, 9.86]], "symbols": ["Al", "N", "Al", "N", "Al", "N", "Al", "N", "Al", "N", "Al", "N", "Al", "N", "Al", "N", "Al", "N", "Al", "N", "Al", "N", "Ga", "N", "Al", "N", "Al", "N", "Ga", "N", "Al", "N"], "positions_A": [[0.0, 1.837, 1.232], [0.0, 1.837, 3.081], [1.591, 0.919, 3.697], [1.591, 0.919, 0.616], [0.0, 1.837, 6.162], [0.0, 1.837, 8.011], [1.591, 0.919, 8.627], [1.591, 0.919, 5.546], [-1.591, 4.593, 1.232], [-1.591, 4.593, 3.081], [0.0, 3.674, 3.697], [0.0, 3.674, 0.616], [-1.591, 4.593, 6.162], [-1.591, 4.593, 8.011], [0.0, 3.674, 8.627], [0.0, 3.674, 5.546], [3.182, 1.837, 1.232], [3.182, 1.837, 3.081], [4.773, 0.919, 3.697], [4.773, 0.919, 0.616], [3.182, 1.837, 6.162], [3.182, 1.837, 8.011], [4.773, 0.919, 8.627], [4.773, 0.919, 5.546], [1.591, 4.593, 1.232], [1.591, 4.593, 3.081], [3.182, 3.674, 3.697], [3.182, 3.674, 0.616], [1.591, 4.593, 6.162], [1.591, 4.593, 8.011], [3.182, 3.674, 8.627], [3.182, 3.674, 5.546]]}, "structure_after_relaxing": {"cell_A": [[6.364, 0.0, 0.0], [-3.182, 5.511, 0.0], [0.0, 0.0, 9.873]], "symbols": ["Al", "N", "Al", "N", "Al", "N", "Al", "N", "Al", "N", "Al", "N", "Al", "N", "Al", "N", "Al", "N", "Al", "N", "Al", "N", "Ga", "N", "Al", "N", "Al", "N", "Ga", "N", "Al", "N"], "positions_A": [[0.007, 1.839, 1.217], [0.006, 1.837, 3.116], [1.591, 0.917, 3.673], [1.591, 0.919, 0.645], [0.003, 1.838, 6.129], [0.036, 1.859, 8.033], [1.591, 0.919, 8.61], [1.591, 0.915, 5.579], [-1.591, 4.594, 1.206], [-1.591, 4.596, 3.106], [-0.004, 3.674, 3.661], [-0.003, 3.672, 0.653], [-1.591, 4.593, 6.14], [-1.591, 4.593, 8.054], [-0.006, 3.672, 8.621], [-0.039, 3.656, 5.559], [3.175, 1.839, 1.217], [3.176, 1.837, 3.116], [4.773, 0.921, 3.658], [4.773, 0.921, 0.711], [3.179, 1.838, 6.129], [3.146, 1.859, 8.033], [4.773, 0.926, 8.623], [4.773, 0.959, 5.562], [1.591, 4.586, 1.213], [1.591, 4.589, 3.117], [3.186, 3.674, 3.661], [3.185, 3.672, 0.653], [1.591, 4.59, 6.132], [1.591, 4.553, 8.09], [3.188, 3.672, 8.621], [3.221, 3.656, 5.559]]}}, "second_layer": {"material": "GaN", "cell": "four atoms", "unstrained_a_by_Vegards_law_A": 3.182, "mean_strain_in_plane_percent": 0.0, "strain_along_growth_axis_percent": -0.0, "mean_tensile_stress_in_plane_GPa": 0.0, "mean_bond_lengths_A": {"Ga–N": 1.947}, "band_gap_eV": {"HSE06": 3.224, "HSE06 with spin–orbit coupling": 3.223}, "HSE06_valleys_above_conduction_edge_eV": {"Γ": [-0.0], "U": [2.18, 2.18, 2.18], "K": [3.11], "M": [3.15, 3.15, 3.15]}, "r2SCAN_splitting_of_top_two_valence_bands_eV": 0.004, "structure_before_relaxing": {"cell_A": [[3.182, 0.0, 0.0], [-1.591, 2.756, 0.0], [0.0, 0.0, 5.181]], "symbols": ["Ga", "N", "Ga", "N"], "positions_A": [[0.0, 1.837, 1.295], [0.0, 1.837, 3.238], [1.591, 0.919, 3.886], [1.591, 0.919, 0.648]]}, "structure_after_relaxing": {"cell_A": [[3.182, 0.0, 0.0], [-1.591, 2.756, 0.0], [0.0, 0.0, 5.181]], "symbols": ["Ga", "N", "Ga", "N"], "positions_A": [[0.0, 1.837, 1.291], [0.0, 1.837, 3.243], [1.591, 0.919, 3.881], [1.591, 0.919, 0.652]]}}, "superlattice_before_relaxing": {"cell_A": [[6.364, 0.0, 0.0], [-3.182, 5.511, 0.0], [0.0, 0.0, 30.352]], "symbols": ["Al", "N", "Al", "N", "Al", "N", "Al", "N", "Al", "N", "Al", "N", "Al", "N", "Al", "N", "Al", "N", "Al", "N", "Al", "N", "Ga", "N", "Al", "N", "Al", "N", "Ga", "N", "Al", "N", "Al", "N", "Al", "N", "Al", "N", "Al", "N", "Al", "N", "Al", "N", "Al", "N", "Al", "N", "Ga", "N", "Ga", "N", "Ga", "N", "Ga", "N", "Ga", "N", "Ga", "N", "Ga", "N", "Ga", "N", "Ga", "N", "Ga", "N", "Ga", "N", "Ga", "N", "Ga", "N", "Ga", "N", "Ga", "N", "Ga", "N", "Ga", "N", "Ga", "N", "Ga", "N", "Ga", "N", "Ga", "N", "Ga", "N", "Ga", "N", "Ga", "N"], "positions_A": [[0.007, 1.839, 1.217], [0.006, 1.837, 3.116], [1.591, 0.917, 3.673], [1.591, 0.919, 0.645], [0.003, 1.838, 6.129], [0.036, 1.859, 8.033], [1.591, 0.919, 8.61], [1.591, 0.915, 5.579], [-1.591, 4.594, 1.206], [-1.591, 4.596, 3.106], [-0.004, 3.674, 3.661], [-0.003, 3.672, 0.653], [-1.591, 4.593, 6.14], [-1.591, 4.593, 8.054], [-0.006, 3.672, 8.621], [-0.039, 3.656, 5.559], [3.175, 1.839, 1.217], [3.176, 1.837, 3.116], [4.773, 0.921, 3.658], [4.773, 0.921, 0.711], [3.179, 1.838, 6.129], [3.146, 1.859, 8.033], [4.773, 0.926, 8.623], [4.773, 0.959, 5.562], [1.591, 4.586, 1.213], [1.591, 4.589, 3.117], [3.186, 3.674, 3.661], [3.185, 3.672, 0.653], [1.591, 4.59, 6.132], [1.591, 4.553, 8.09], [3.188, 3.672, 8.621], [3.221, 3.656, 5.559], [0.007, 1.839, 11.09], [0.006, 1.837, 12.989], [1.591, 0.917, 13.546], [1.591, 0.919, 10.518], [-1.591, 4.594, 11.079], [-1.591, 4.596, 12.979], [-0.004, 3.674, 13.534], [-0.003, 3.672, 10.527], [3.175, 1.839, 11.09], [3.176, 1.837, 12.989], [4.773, 0.921, 13.531], [4.773, 0.921, 10.584], [1.591, 4.586, 11.086], [1.591, 4.589, 12.99], [3.186, 3.674, 13.534], [3.185, 3.672, 10.527], [0.0, 1.837, 16.1], [-0.0, 1.837, 18.052], [1.591, 0.919, 18.691], [1.591, 0.919, 15.462], [0.0, 1.837, 21.281], [-0.0, 1.837, 23.233], [1.591, 0.919, 23.872], [1.591, 0.919, 20.643], [0.0, 1.837, 26.462], [-0.0, 1.837, 28.414], [1.591, 0.919, 29.052], [1.591, 0.919, 25.824], [-1.591, 4.593, 16.1], [-1.591, 4.593, 18.052], [-0.0, 3.674, 18.691], [0.0, 3.674, 15.462], [-1.591, 4.593, 21.281], [-1.591, 4.593, 23.233], [-0.0, 3.674, 23.872], [0.0, 3.674, 20.643], [-1.591, 4.593, 26.462], [-1.591, 4.593, 28.414], [-0.0, 3.674, 29.052], [0.0, 3.674, 25.824], [3.182, 1.837, 16.1], [3.182, 1.837, 18.052], [4.773, 0.919, 18.691], [4.773, 0.919, 15.462], [3.182, 1.837, 21.281], [3.182, 1.837, 23.233], [4.773, 0.919, 23.872], [4.773, 0.919, 20.643], [3.182, 1.837, 26.462], [3.182, 1.837, 28.414], [4.773, 0.919, 29.052], [4.773, 0.919, 25.824], [1.591, 4.593, 16.1], [1.591, 4.593, 18.052], [3.182, 3.674, 18.691], [3.182, 3.674, 15.462], [1.591, 4.593, 21.281], [1.591, 4.593, 23.233], [3.182, 3.674, 23.872], [3.182, 3.674, 20.643], [1.591, 4.593, 26.462], [1.591, 4.593, 28.414], [3.182, 3.674, 29.052], [3.182, 3.674, 25.824]]}, "superlattice_after_relaxing": {"cell_A": [[6.364, 0.0, 0.0], [-3.182, 5.511, 0.0], [0.0, 0.0, 30.352]], "symbols": ["Al", "N", "Al", "N", "Al", "N", "Al", "N", "Al", "N", "Al", "N", "Al", "N", "Al", "N", "Al", "N", "Al", "N", "Al", "N", "Ga", "N", "Al", "N", "Al", "N", "Ga", "N", "Al", "N", "Al", "N", "Al", "N", "Al", "N", "Al", "N", "Al", "N", "Al", "N", "Al", "N", "Al", "N", "Ga", "N", "Ga", "N", "Ga", "N", "Ga", "N", "Ga", "N", "Ga", "N", "Ga", "N", "Ga", "N", "Ga", "N", "Ga", "N", "Ga", "N", "Ga", "N", "Ga", "N", "Ga", "N", "Ga", "N", "Ga", "N", "Ga", "N", "Ga", "N", "Ga", "N", "Ga", "N", "Ga", "N", "Ga", "N", "Ga", "N", "Ga", "N"], "positions_A": [[0.001, 1.836, 1.216], [0.002, 1.835, 3.108], [1.591, 0.917, 3.678], [1.591, 0.919, 0.661], [0.003, 1.838, 6.142], [0.036, 1.859, 8.036], [1.591, 0.919, 8.625], [1.591, 0.916, 5.576], [-1.591, 4.594, 1.215], [-1.591, 4.595, 3.105], [-0.004, 3.673, 3.67], [0.0, 3.674, 0.665], [-1.591, 4.593, 6.15], [-1.591, 4.593, 8.055], [-0.007, 3.671, 8.635], [-0.038, 3.654, 5.558], [3.181, 1.836, 1.216], [3.18, 1.835, 3.108], [4.773, 0.922, 3.673], [4.773, 0.918, 0.666], [3.179, 1.838, 6.142], [3.146, 1.859, 8.036], [4.773, 0.927, 8.639], [4.773, 0.959, 5.565], [1.591, 4.593, 1.22], [1.591, 4.593, 3.116], [3.186, 3.673, 3.67], [3.181, 3.674, 0.665], [1.591, 4.589, 6.146], [1.591, 4.552, 8.094], [3.189, 3.671, 8.635], [3.22, 3.654, 5.558], [0.006, 1.84, 11.108], [0.004, 1.838, 12.997], [1.591, 0.918, 13.56], [1.591, 0.918, 10.524], [-1.591, 4.593, 11.099], [-1.591, 4.593, 12.992], [-0.0, 3.675, 13.557], [-0.003, 3.672, 10.531], [3.176, 1.84, 11.108], [3.178, 1.838, 12.997], [4.773, 0.918, 13.55], [4.773, 0.921, 10.589], [1.591, 4.585, 11.102], [1.591, 4.589, 12.994], [3.182, 3.675, 13.557], [3.185, 3.672, 10.531], [-0.001, 1.837, 16.085], [-0.0, 1.837, 18.047], [1.591, 0.919, 18.674], [1.591, 0.918, 15.45], [0.0, 1.837, 21.267], [0.0, 1.837, 23.232], [1.591, 0.919, 23.86], [1.591, 0.919, 20.639], [0.0, 1.837, 26.453], [-0.001, 1.837, 28.418], [1.591, 0.919, 29.047], [1.591, 0.919, 25.825], [-1.591, 4.593, 16.087], [-1.591, 4.593, 18.049], [0.0, 3.674, 18.675], [-0.001, 3.675, 15.449], [-1.591, 4.593, 21.267], [-1.591, 4.593, 23.231], [0.0, 3.674, 23.86], [0.0, 3.674, 20.639], [-1.591, 4.593, 26.454], [-1.591, 4.592, 28.417], [0.0, 3.674, 29.049], [0.0, 3.674, 25.825], [3.183, 1.837, 16.084], [3.182, 1.837, 18.047], [4.773, 0.919, 18.675], [4.773, 0.918, 15.444], [3.182, 1.837, 21.267], [3.182, 1.837, 23.232], [4.773, 0.919, 23.86], [4.773, 0.919, 20.639], [3.182, 1.837, 26.453], [3.183, 1.837, 28.418], [4.773, 0.918, 29.048], [4.773, 0.919, 25.825], [1.591, 4.593, 16.085], [1.591, 4.593, 18.048], [3.182, 3.674, 18.675], [3.183, 3.675, 15.449], [1.591, 4.593, 21.267], [1.591, 4.593, 23.232], [3.182, 3.674, 23.86], [3.182, 3.674, 20.639], [1.591, 4.593, 26.453], [1.591, 4.593, 28.418], [3.182, 3.674, 29.049], [3.182, 3.674, 25.825]]}, "run_times": ["r²SCAN+rVV10 relaxation of a strained layer in VASP, 2 runs (4 to 32 atoms): 84 to 709 s each on 16 vCPUs (Intel Xeon).", "r²SCAN and HSE06 levels of a strained layer in VASP, 2 runs (4 to 32 atoms): 319 to 1,027 s each on 16 vCPUs (AMD EPYC).", "r²SCAN levels of a strained layer, without and with spin–orbit coupling, in VASP, 2 runs (4 to 32 atoms): 88 to 379 s each on 16 vCPUs (AMD EPYC, Intel Xeon).", "r²SCAN relaxation of the superlattice in VASP, 2 runs (96 atoms): 733 to 804 s each on 60 vCPUs (Intel Xeon)."]}